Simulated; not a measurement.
{"formula": "YAmV2O8", "space_group": "I-4m2", "property": "relaxed structure and formation energy", "method": {"name": "r²SCAN", "program": "dft", "known_error": "On compounds of Pa to Cm in our tests, with or without rVV10, it missed over 50 measured formation enthalpies by 0.07 to 0.08 eV per atom and 147 volumes by 2.2% on average."}, "notes": ["DFT took every step of the relaxation. No distortion of lower symmetry was looked for, except any that an order of spins or orbitals brings, so the crystal may be unstable against one.", "The values with spin–orbit coupling rest on a further run, with no atom moved and the spins started along c. All the others leave it out. With Pa to Cm we haven't tested the coupling's effect on the formation energy against measurement, and it can differ much between functionals and between programs.", "The hull is built from a list of measured and predicted phases of these elements, in the same method. Most of those were relaxed by a learned potential and then loosely by DFT, which in a few left the potential's cell as it was.", "In our tests the cohesive energies of 22 transition metals missed by 0.4 eV per atom on average, and a compound carries its elements' errors in proportion.", "In our tests the cohesive energies of Th to Cm missed by up to 1 eV per atom.", "The density takes Am's mass number as 243.", "A label such as V1 counts that element's sites, in the structure's order.", "Our list of phases has no other structure of this formula, so none was compared.", "Nearly all the compounds of Am from which the hull is built are copies of like elements' compounds, so a missing competing phase is likelier than usual.", "A partly filled 5f shell has several states in r²SCAN, and a calculation can end in one that is up to 0.1 eV per atom above the lowest, with another gap and another ranking of the magnetic orders. In our tests against measurement, r²SCAN bound trivalent americium too weakly, by about 0.8 eV for each Am atom, and tetravalent by 0.4. So it can make americium divalent where it really isn't.", "The moments on americium are the spins alone, without the orbital moment. In trivalent americium, the usual kind, the orbital moment cancels the spin, so americium may really have no moment.", "Americium has no stable isotope, so this crystal is radioactive.", "Its gap is called direct or indirect in the zone of the magnetic cell, which is twice as large as the crystal's primitive cell and folds its bands. r²SCAN puts the filled 5f levels of americium too high and the empty ones too low, so the real gap may be much wider than r²SCAN's, as it was by 1.5 to 2 eV in our tests of three dioxides.", "Its two gaps alone don't show whether spin–orbit coupling has inverted the bands.", "With spin–orbit coupling a gap in r²SCAN is usually too narrow, unless the bands are inverted, so it needn't be nearer the real one than the gap without.", "r²SCAN can choose the wrong magnetic order, or give one to a crystal that really has none."], "structure": {"cell": {"a": 7.215, "c": 6.347}, "sites": [["Y", "2a", 0, 0, 0], ["Am", "2c", 0, 0.5, 0.25], ["V", "2b", 0, 0, 0.5], ["V", "2d", 0, 0.5, 0.75], ["O", "8i", 0.1801, 0, 0.6752], ["O", "8i", 0.3148, 0, 0.0817]], "relaxed_in": "r²SCAN", "before_relaxation": {"source": "a guess, made by putting other elements into another crystal's structure, with its cell estimated from like compounds, by learned potentials and a fit to DFT's volumes", "space_group": "I-4m2", "cell": {"a": 7.252, "c": 6.371}, "sites": [["Y", "2a", 0, 0, 0], ["Am", "2c", 0, 0.5, 0.25], ["V", "2b", 0, 0, 0.5], ["V", "2d", 0, 0.5, 0.75], ["O", "8i", 0.1792, 0, 0.676], ["O", "8i", 0.3149, 0, 0.081]]}}, "values": {"formation_energy_eV_per_atom": -3.147, "energy_above_hull_meV_per_atom": 4, "cohesive_energy_eV_per_atom": 6.35, "band_gap_eV": 0.67, "gap_is_direct": false, "least_direct_gap_eV": 0.68, "density_g_per_cm3": 5.65, "volume_Å3_per_atom": 13.77, "magnetic_order": "antiferromagnetic", "kind_of_order_is_decided_in_this_method": true, "net_moment_μB_per_formula_unit": 0.0, "formation_energy_with_spin_orbit_eV_per_atom": -3.163, "band_gap_with_spin_orbit_eV": 0.41, "dimensions_of_bonding": 3, "is_polar": false, "nearest_neighbours_Å": {"V–O": 1.71, "Y–O": 2.33, "Am–O": 2.36}, "neighbours": {"Y": "8 O (4 at 2.33 and 4 at 2.44 Å) [distorted YO₈ triangular dodecahedron]", "Am": "8 O (4 at 2.36 and 4 at 2.49 Å)", "V1": "4 O at 1.71 Å [VO₄ tetrahedron, angles 99 to 115°]", "V2": "4 O at 1.71 Å [VO₄ tetrahedron, angles 103 to 113°]", "O1": "1 V at 1.71 Å, 1 Am at 2.36 Å and 1 Y at 2.44 Å", "O2": "1 V at 1.71 Å, 1 Y at 2.33 Å and 1 Am at 2.49 Å"}, "shortest_distances_of_other_pairs_Å": {"Y–V": 3.17, "Am–V": 3.17, "Y–Am": 3.94, "V–V": 3.94}, "lowest_mixture_of_other_formulas": [{"formula": "YVO4", "space_group": "I4_1/amd", "share_of_atoms": 0.5, "formation_energy_eV_per_atom": -3.294, "structure_is_from": "the Materials Project"}, {"formula": "AmVO4", "space_group": "Fddd", "share_of_atoms": 0.5, "formation_energy_eV_per_atom": -3.009, "structure_is_by_analogy": true}], "energy_above_that_mixture_meV_per_atom": 4}, "notes_on_the_results": {"notes": ["Through its 8 O, Y shares edges with 4 Am and 2 V, and corners with 4 V. Through its 8 O, Am shares edges with 4 Y and 2 V, and corners with 4 V. Through its 4 O, V1 shares edges with 2 Y, and corners with 4 Am. Through its 4 O, V2 shares edges with 2 Am, and corners with 4 Y.", "The formation energy is relative to hcp Y (ferromagnetic in r²SCAN, unlike the real metal; the moments lower that metal by about 40 meV per Y atom), distorted double hcp Am (antiferromagnetic in r²SCAN, unlike the real metal), bcc V and O₂ molecules.", "The relaxed crystal is itself among the listed phases, one built by analogy with a form of GdYV₂O₈."]}, "run_times": {"relaxation_and_ground_state": ["r²SCAN single point, 13 runs (12 atoms, spin-polarised): from 29 s (4×4×4 k-mesh) to 2.1 min (6×6×6 k-mesh) on 4 vCPUs (Intel Xeon), summing to 12 min.", "r²SCAN single point, 9 runs (spin-polarised): from 39 s (48 atoms, 4×4×4 k-mesh, light settings) to 3.6 min (24 atoms, 108 k-points, light settings) on 16 vCPUs (Intel Xeon), summing to 15 min.", "r²SCAN relaxation, 3 runs (spin-polarised): from 1.7 min (12 atoms, 6×6×6 k-mesh, 6 steps) to 6.4 min (24 atoms, 63 k-points, 8 steps) on 16 vCPUs (Intel Xeon), summing to 10 min.", "r²SCAN single point with band energies, 3 runs (24 atoms, spin-polarised): from 73 s (32 k-points, bands at 14 k-points) to 6.0 min (108 k-points, bands at 95 k-points) on 16 vCPUs (Intel Xeon), summing to 9.8 min.", "r²SCAN+SOC single point with band energies, 2 runs (24 atoms, 32 k-points): 2.7 min (bands at 14 k-points) and 21 min (with a search for the band edges over many further k-points) on 16 vCPUs (Intel Xeon).", "Together these used 16 vCPU-hours."]}}